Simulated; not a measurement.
{"formula": "AuAs2Te", "space_group": "P2/m", "property": "electric field gradients and quadrupole couplings", "method": {"name": "r²SCAN", "program": "dft", "known_error": "These runs use's own PAW data, which differ from the ground state's."}, "notes": ["The gradients are for atoms at rest. Vzz is the tensor's principal value of largest size. A coupling is the size of eQVzz/h, for the isotope's tabulated quadrupole moment Q (Stone, IAEA, INDC(NDS)-0833, 2021).", "Spin–orbit coupling is left out, which can move the gradients at and beside Au and Te. In our tests it moved some heavy elements' by next to nothing, and Bi's in Bi₂Se₃ by over half."], "caution": "Some of these results are doubtful; see the notes after them.", "structure": {"cell": {"a": 4.833, "b": 3.976, "c": 4.947, "beta": 107.99}, "sites": [["Au", "1a", 0, 0, 0], ["As", "2n", 0.2641, 0.5, 0.8114], ["Te", "1g", 0.5, 0, 0.5]], "relaxed_in": "r²SCAN", "starting_structure": "a calculated one from the Alexandria database"}, "values": {"sites": {"Au": {"Vzz_1e21_V_per_m2": 6.41, "asymmetry": 0.5, "Vzz_axis": "at 78° to its shortest bond (to As)", "isotope": "197Au", "quadrupole_coupling_size_MHz": 84.7, "highest_NQR_line_MHz": 44.1}, "As": {"Vzz_1e21_V_per_m2": 3.91, "asymmetry": 0.17, "isotope": "75As", "quadrupole_coupling_size_MHz": 29.4, "highest_NQR_line_MHz": 14.8}, "Te": {"Vzz_1e21_V_per_m2": -7.57, "asymmetry": 0.37}}}, "ground_state": {"method": "r²SCAN", "program": "dft", "energy_above_hull_meV_per_atom": 127, "magnetic_order": "none"}, "notes_on_the_results": {"notes": ["By Löwdin's projections in the DFT code, Au's d orbitals hold 9.57 electrons, and dxy + dx²−y² − (dxz + dyz)/2 − dz² is −0.05, with z along the axis of Vzz. These counts move charge from anions to cations, so they compare only between sites with like neighbours, and to about 0.03 electron. A positive imbalance makes Vzz more positive, but uneven p orbitals, which aren't counted, often outweigh it.", "The gradient at Au is less sure than the known error says. Those of linear gold(I) were 11 to 38% too small, and those of square-planar gold(III) up to 1.9 mm/s off, most of all where the measured one is near zero.", "At As and Te, a coarser mesh of k-points may change the gradient by up to a quarter, or by 0.04 × 10²¹ V/m² where it is small."]}, "run_times": {"this_property": ["r²SCAN single point with electric field gradients (4 atoms, 10,752 k-points): 55 s on 16 vCPUs (Intel Xeon).", "r²SCAN single point with electric field gradients on a coarser k-mesh as a check (4 atoms, 4,312 k-points): 2.2 min on 4 vCPUs (Intel Xeon).", "r²SCAN single point (4 atoms, 2,268 k-points): 23 s on 16 vCPUs (Intel Xeon).", "Together these used 30 vCPU-minutes."]}}